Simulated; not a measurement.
{"what": "The least recoil energy that knocks O off a surface, as in sputtering and in the ion step of plasma atomic layer etching", "surface": "W(110), with half a layer of O in threefold hollows (2×1)", "kick": "It's given to the O atom, 50° from the outward normal, towards one azimuth that was drawn at random from those with no atom straight ahead.", "series": "Other records change the material, its ending, the modifier, its coverage, the kicked atoms or the angle.", "method": "Born–Oppenheimer molecular dynamics in plane-wave PAW DFT, with r²SCAN in VASP, a cutoff of 400 eV and no dipole correction. It has a shifted 2×2 mesh, Gaussian smearing of 0.2 eV, whose free energy it follows, and the PAW files O and W.", "search": "The kicked atoms are given one common velocity, and the rest start still, at 0 K. Velocity Verlet moves them on VASP's forces, with no thermostat and a time step that keeps each move under about 0.1 Å. As bonds stretch, the electrons are solved again from spin-polarised starts, and a lower state is taken. A trial near the threshold then goes back to about where that state became the lower. The energy that it still gains is added to the outward motion of the kicked atoms and their ligands. A trial ends once the leading atom has turned back, or has come clear, with whatever it carries, by 2.5 Å more than the covalent radii's sum and at least 4 Å, or by 0.8 Å less once it's over the whole slab and pulled by under 0.2 eV/Å. One that does neither in 1.6 ps or 700 steps, or that nears the slab's next image, counts as not leaving. One that is clear counts as leaving if it has energy to spare. That is its kinetic energy along the normal, less the binding that remains and the numerical drift of the total energy, of which a hot molecule, or one with atoms that weren't kicked, is charged only its rise's share. The binding comes from the slab and the fragment calculated apart, each neutral and as it stands. Kicks are tried until one that takes it off and one that doesn't lie within 6%. That assumes that a stronger kick never does less, which can fail where the atom runs into others or can take them with it. Where that seemed likely, a weaker kick was tried too.", "limits": "This is one site and one direction, and counts only the first flight. What leaves is taken to be neutral, and the electrons stay in their lowest state that was found. Their total spin is free to change, which a real flight may be too quick for, and would then cost more. There are no vibrations, which would spread the threshold, and no spin–orbit coupling, which would lower it for a heavy open-shell atom. It isn't the ion energy at which sputtering begins, since an ion passes on only part of its energy, and that has to be turned outwards.", "check_against_measurements": "Three thresholds in r²SCAN were checked against electron-beam damage. A threshold's largest part is the energy to free an atom, which was checked by 24 elements' cohesive energies, without zero-point or spin–orbit terms. In r²SCAN those are a mean of 0.36 eV (6%) off, and the differences between elements 0.51 eV (25%), of which 94% have the right sign. The three thresholds meet the marks that were set beforehand, but those differences miss theirs, of 20%, so a comparison between elemental solids is rough. Its bonds to other elements weren't checked.", "slab": "W₆₄O₈, over 113 Å². The slab was cut from the bulk crystal, with 4 atomic layers. The lowest 2 are held at the bulk's places. Its lattice is r²SCAN+rVV10's, from our DFT code. Its free atoms were relaxed in r²SCAN in VASP, to a largest force of 0.02 eV/Å.", "threshold_in_r²SCAN": {"eV": 8.74, "between_eV": [8.673, 9.075], "found": "where the spare energy vanishes, by interpolation", "the_O_leaves_just_above_it_as": "O", "ratio_to_the_frozen_removal_energy": 1.18}, "the_kicked_atoms": {"about": "In r²SCAN, before the kick. Bonds are judged by distance, up to 1.25 times the covalent radii's sum, but none is counted between a compound's cations, and only one for an H on a non-metal. Bader's charges scatter by about 0.1 e between like atoms.", "kicked_mass_Da": 16.0, "depth_of_the_O_under_the_highest_atom_Å": 0.0, "bonds_to_the_rest_Å": {"O–W": [2.05, 2.05, 2.06]}, "Bader_charges_e": {"the_kicked_O": -1.04, "mean_of_the_atoms_that_hold_it": {"W": 0.51}}}, "frozen_removal_energy": {"about": "The energy to take the kicked atoms far away with every atom frozen, theirs and the slab's, as single points on the r²SCAN structure. The slab and the free atoms are each neutral, and each the lowest that a few starting spins led to. The other methods start from r²SCAN's electronic states, and only rVV10 has long-range dispersion. Nothing relaxes, so it's more than a desorption energy.", "eV": {"r²SCAN": 7.39, "r²SCAN+rVV10": 7.5, "PBEsol": 7.95, "RPBE": 6.83}, "the_methods": "agree that it costs energy", "spread_eV": 1.11, "spread_%_of_r²SCAN's": 15.0, "moments_in_r²SCAN_μB": {"free O": 2, "the slab that is left": 0.0}}, "trials_in_r²SCAN": [{"kick_eV": 8.288, "outcome": "the O turned back", "after_fs": 87, "steps_calculated": 44, "highest_rise_Å": 1.7, "gained_by_changes_of_spin_state_eV": 0.03, "drift_of_the_total_energy_%_of_the_kick": 0.3}, {"kick_eV": 8.673, "outcome": "O comes clear, but would fall back", "after_fs": 135, "steps_calculated": 67, "highest_rise_Å": 2.92, "kinetic_energy_along_the_normal_eV": 0.08, "binding_that_remains_eV": 0.13, "spare_eV": -0.09, "gained_by_changes_of_spin_state_eV": 0.03, "drift_of_the_total_energy_%_of_the_kick": 0.5}, {"kick_eV": 9.075, "outcome": "O leaves", "after_fs": 106, "steps_calculated": 54, "highest_rise_Å": 3.28, "kinetic_energy_along_the_normal_eV": 0.57, "binding_that_remains_eV": 0.07, "spare_eV": 0.44, "gained_by_changes_of_spin_state_eV": 0.04, "drift_of_the_total_energy_%_of_the_kick": 0.7}, {"kick_eV": 9.936, "outcome": "O leaves", "after_fs": 83, "steps_calculated": 55, "highest_rise_Å": 3.23, "kinetic_energy_along_the_normal_eV": 0.97, "binding_that_remains_eV": 0.07, "spare_eV": 0.85, "gained_by_changes_of_spin_state_eV": 0.06, "drift_of_the_total_energy_%_of_the_kick": 0.5}, {"kick_eV": 16.56, "outcome": "O leaves", "after_fs": 43, "steps_calculated": 56, "highest_rise_Å": 3.17, "kinetic_energy_along_the_normal_eV": 4.12, "binding_that_remains_eV": 0.08, "spare_eV": 3.88, "gained_by_changes_of_spin_state_eV": 0.49, "drift_of_the_total_energy_%_of_the_kick": 0.9}], "the_slowest_flight_that_left": {"about": "In r²SCAN, after the kick of 9.075 eV. The rise, the kinetic energy and the pull are along the normal, for the centre of mass of the kicked atoms with any ligands that hung on them, less any that have broken away. Their moment is that within the PAW spheres, which hold only part of it.", "columns": ["fs", "rise_Å", "kinetic_energy_eV", "the_cell's_potential_energy_eV", "pull_back_eV_per_Å", "moment_μB"], "rows": [[8.17, 0.51, 2.36, 2.66, 4.02, 0.0], [20.85, 1.03, 0.92, 6.03, 1.24, 0.88], [38.23, 1.52, 0.5, 7.42, 0.36, 1.12], [60.04, 2.06, 0.58, 7.83, -0.21, 1.39], [77.02, 2.52, 0.6, 7.58, 0.07, 1.46], [97.14, 3.05, 0.57, 8.01, -0.02, 1.47]], "hardest_pull_eV_per_Å": 4.02, "at_a_rise_of_Å": 0.51, "as_O_comes_clear": {"angle_from_the_normal_deg": 32, "kinetic_energy_of_its_sideways_motion_eV": 0.22, "kinetic_energy_of_the_slab_eV": 0.48, "largest_move_of_an_atom_of_the_slab_Å": 0.3}}, "least_energy_of_a_particle_that_could_give_the_kick": {"about": "By the kinematics of one elastic head-on collision, from the r²SCAN threshold. They hold only for one direct hit from behind the atom, as by an electron that has crossed a thin foil, and aren't thresholds for a plasma's ions.", "an_ion_eV": {"He": 13.7, "Ne": 8.86, "Ar": 10.7, "Kr": 16.2, "Xe": 22.6}, "an_electron_keV": 60.2}, "tests_of_the_method": {"The frozen removal energy in r²SCAN on a Γ-centred 3×3 mesh": {"eV": 7.42, "difference_eV": 0.03, "difference_%": 0.4}}, "structure": {"about": "In Å, with atoms counted from 0.", "cell": [[10.951, 0.0, 0.0], [-3.65, 10.325, 0.0], [0.0, 0.0, 21.9]], "symbols": ["W", "W", "W", "W", "W", "W", "W", "W", "W", "W", "W", "W", "W", "W", "W", "W", "W", "W", "W", "W", "W", "W", "W", "W", "W", "W", "W", "W", "W", "W", "W", "W", "W", "W", "W", "W", "W", "W", "W", "W", "W", "W", "W", "W", "W", "W", "W", "W", "W", "W", "W", "W", "W", "W", "W", "W", "W", "W", "W", "W", "W", "W", "W", "W", "O", "O", "O", "O", "O", "O", "O", "O"], "positions": [[0.913, 1.291, 2.0], [0.0, 3.872, 2.0], [-0.913, 6.453, 2.0], [-1.825, 9.034, 2.0], [3.65, 1.291, 2.0], [2.738, 3.872, 2.0], [1.825, 6.453, 2.0], [0.913, 9.034, 2.0], [6.388, 1.291, 2.0], [5.476, 3.872, 2.0], [4.563, 6.453, 2.0], [3.65, 9.034, 2.0], [9.126, 1.291, 2.0], [8.213, 3.872, 2.0], [7.301, 6.453, 2.0], [6.388, 9.034, 2.0], [1.825, 2.581, 4.235], [0.913, 5.162, 4.235], [0.0, 7.744, 4.235], [2.738, 0.0, 4.235], [4.563, 2.581, 4.235], [3.65, 5.162, 4.235], [2.738, 7.744, 4.235], [5.476, 0.0, 4.235], [7.301, 2.581, 4.235], [6.388, 5.162, 4.235], [5.476, 7.744, 4.235], [8.213, 0.0, 4.235], [-0.913, 2.581, 4.235], [-1.825, 5.162, 4.235], [-2.738, 7.744, 4.235], [0.0, 0.0, 4.235], [2.718, 3.888, 6.457], [1.805, 6.469, 6.458], [0.893, 9.051, 6.457], [3.63, 1.307, 6.458], [5.466, 3.883, 6.503], [4.553, 6.464, 6.504], [3.641, 9.045, 6.503], [6.379, 1.302, 6.504], [8.194, 3.888, 6.457], [7.281, 6.469, 6.458], [6.368, 9.051, 6.457], [9.106, 1.307, 6.458], [-0.009, 3.883, 6.503], [-0.922, 6.464, 6.504], [-1.834, 9.045, 6.503], [0.903, 1.302, 6.504], [3.543, 5.25, 8.65], [2.631, 7.832, 8.649], [5.369, 0.087, 8.65], [4.456, 2.669, 8.649], [6.414, 5.128, 8.712], [5.502, 7.71, 8.712], [4.589, 10.291, 8.712], [7.327, 2.548, 8.712], [9.019, 5.25, 8.65], [8.107, 7.832, 8.649], [10.844, 0.087, 8.65], [9.932, 2.669, 8.649], [0.938, 5.128, 8.712], [0.026, 7.71, 8.712], [-0.887, 10.291, 8.712], [1.852, 2.548, 8.712], [4.99, 6.066, 9.851], [4.078, 8.647, 9.851], [6.815, 0.904, 9.851], [5.903, 3.485, 9.851], [-0.486, 6.066, 9.851], [-1.398, 8.647, 9.85], [1.34, 0.904, 9.851], [0.428, 3.485, 9.851]], "held_atoms": [0, 1, 2, 3, 4, 5, 6, 7, 8, 9, 10, 11, 12, 13, 14, 15, 16, 17, 18, 19, 20, 21, 22, 23, 24, 25, 26, 27, 28, 29, 30, 31], "kicked_atoms": [64], "direction_of_the_kick": [-0.306, 0.702, 0.643], "moves_of_over_0.2_Å_by_the_end_of_the_trial_at_9.075_eV": {"O 64": [-0.53, 3.0, 3.28], "O 65": [0.21, 0.2, 0.07]}}, "run_times": ["r²SCAN relaxation in VASP (72 atoms): 1,340 s on 32 vCPUs (AMD EPYC).", "single point in VASP (r²SCAN), 8 runs (71 to 72 atoms): 288 to 881 s each on 32 vCPUs (AMD EPYC).", "single points of a free atom or molecule in VASP, in several spin states (r²SCAN) (1 atoms): 37 s on 16 vCPUs (AMD EPYC).", "a leg of a r²SCAN trajectory in VASP, 18 runs (72 atoms): 2,670 to 10,872 s each on 32 vCPUs (AMD EPYC, Intel Xeon).", "single points in VASP (r²SCAN, r²SCAN+rVV10, PBEsol, RPBE), 2 runs (71 to 72 atoms): 447 to 963 s each on 32 vCPUs (AMD EPYC, Intel Xeon).", "single points of a free atom or molecule in VASP, in several spin states (r²SCAN, r²SCAN+rVV10, PBEsol, RPBE) (1 atoms): 45 s on 16 vCPUs (AMD EPYC).", "r²SCAN single point in VASP, with Bader's charges by critic2 (72 atoms): 254 s on 32 vCPUs (AMD EPYC)."]}